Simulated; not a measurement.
{"formula": "La2MnGe3", "space_group": "Fmmm", "property": "Bader charges", "method": {"name": "r²SCAN, with Bader's analysis of the density", "program": "our DFT code", "known_error": "In our tests on over 100 crystals, our DFT code's and VASP's mean charges of an element differed by 0.01 e in the median, and by about 0.3 e at most, in perchlorates, where our DFT code's match a calculation with all the electrons."}, "notes": ["A Bader charge is not an oxidation state: in a salt it's usually smaller, and in an alloy it also counts how the atoms share the space.", "Our own script averages the atoms' charges, and gives any maximum of the density on a bond between two like atoms of a non-metal or metalloid to those atoms.", "Electrons between the atoms, as in an electride, count as an atom's unless the density has a maximum there.", "The remaining notes are on the crystal's structure and ground state.", "r²SCAN can give a metal moments that are too large, or that the real one lacks, and can choose the wrong order."], "values": {"mean_charges_e": {"La": 1.45, "Mn": 0.07, "Ge": -0.99}, "mean_basin_volumes_Å3": {"La": 23.6, "Mn": 18.3, "Ge": 25.1}}, "structure": {"cell": {"a": 8.806, "b": 8.612, "c": 14.861}, "sites": [["La", "8f", 0.25, 0.25, 0.25], ["La", "8g", 0.2431, 0, 0], ["Mn", "8i", 0, 0, 0.3333], ["Ge", "8i", 0, 0, 0.1688], ["Ge", "16m", 0, 0.242, 0.4156]], "relaxed_in": "r²SCAN", "starting_structure": "a calculated one from the Alexandria database"}, "ground_state": {"method": "r²SCAN", "program": "our DFT code", "energy_above_hull_meV_per_atom": 58, "magnetic_order": "antiferromagnetic"}, "run_times": {"this_property": ["Our DFT code, r²SCAN single point with Bader charges (12 atoms, 360 k-points, spin-polarised): 1.8 min on 16 vCPUs (Intel Xeon)."]}}